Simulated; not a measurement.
{"formula": "BaMgO2", "space_group": "P4/nmm", "property": "dielectric response", "method": {"name": "r²SCAN perturbation theory, at 0 K", "program": "dft", "known_error": "In our tests against measurements, in r²SCAN, electronic permittivities of main-group and closed-shell compounds were typically 4% too high (65 crystals), and static ones under 20 were 4% off (85, mostly measured at room temperature)."}, "notes": ["The indices and the reflectance, at normal incidence, hold well below the gap and above the vibrations, and the polarisability is by Clausius and Mossotti's relation. A single permittivity is a mean over directions, and the single index and the reflectance follow from the mean electronic permittivity. The principal indices are listed lowest first, and the birefringence is their spread.", "Tensors have x along a and y in the plane of a and b, and a Born tensor is that of the atom at its site's listed position, with a row for each direction of the field. An element's sites are numbered in the structure's order.", "The listed frequencies are harmonic, at Γ and transverse, with each degenerate set given once. Stability away from Γ wasn't calculated.", "The remaining notes are on the crystal's structure and ground state.", "The gap in r²SCAN is typically 20 to 30% too narrow, by our tests."], "values": {"static_permittivity": 19.4, "electronic_permittivity": 3.69, "ionic_permittivity": 15.7, "refractive_index": 1.92, "principal_refractive_indices": [1.905, 1.905, 1.955], "birefringence": 0.05, "reflectance_below_the_gap": 0.1, "electronic_polarisability_Å3_per_formula_unit": 6.82, "static_permittivity_tensor": [[19.3, 0, 0], [0, 19.3, 0], [0, 0, 19.4]], "electronic_permittivity_tensor": [[3.63, 0, 0], [0, 3.63, 0], [0, 0, 3.82]], "born_charges_e": [{"site": "Ba", "mean": 2.68, "tensor": [[2.67, 0, 0], [0, 2.67, 0], [0, 0, 2.71]]}, {"site": "Mg", "mean": 1.91, "tensor": [[1.94, 0, 0], [0, 1.94, 0], [0, 0, 1.85]]}, {"site": "O1", "mean": -2.1, "tensor": [[-2.12, 0, 0], [0, -2.12, 0], [0, 0, -2.07]]}, {"site": "O2", "mean": -2.49}], "infrared_active_frequencies_cm-1": [122, 132, 217, 425, 439, 482], "permittivity_that_each_adds": [6.21, 4.35, 3.01, 0.79, 1.26, 0.06], "other_optical_frequencies_cm-1": [82, 140, 159, 199, 320, 351, 478, 550], "highest_polar_longitudinal_frequency_cm-1": 582}, "structure": {"origin_choice": 2, "cell": {"a": 3.935, "c": 7.799}, "sites": [["Ba", "2c", 0.25, 0.25, 0.3227], ["Mg", "2c", 0.25, 0.25, 0.921], ["O", "2a", 0.75, 0.25, 0], ["O", "2c", 0.25, 0.25, 0.6609]], "relaxed_in": "r²SCAN", "starting_structure": "a calculated one from the Alexandria database"}, "ground_state": {"method": "r²SCAN", "program": "dft", "energy_above_hull_meV_per_atom": 35, "magnetic_order": "none"}, "notes_on_the_results": {"notes": ["Of the 15.7 that the ions add to the mean permittivity, 6.21 comes from the vibration at 122 cm⁻¹ (kinetic energy 40% O, 31% Mg and 29% Ba), 4.35 from that at 132 cm⁻¹ (56% O, 27% Ba and 17% Mg) and 3.01 from that at 217 cm⁻¹ (87% O and 13% Mg). The polar vibrations' mean frequency, weighted by what each adds and taken over inverse squares, is 145 cm⁻¹.", "The lowest optical vibration's kinetic energy is 99% Ba, and the highest one's 93% O.", "The structure's symmetry forbids piezoelectricity."]}, "run_times": {"this_property": ["r²SCAN DFPT Γ-point phonons, permittivity and Born charges with their ground state (8 atoms, 64 k-points, further k-points of its own for the field's response): 36 s on 4 vCPUs (AMD EPYC)."]}}